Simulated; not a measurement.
{"formula": "C14H14N2O3", "space_group": "P-1", "property": "relaxed structure and formation energy", "method": {"name": "r²SCAN+rVV10", "program": "dft", "known_error": "On molecular and organic crystals with hydrogen in our tests, none with a Hubbard U, it put 14 formation energies 0.1 eV per atom below their measured enthalpies, and made volumes 5% too small, on average. Its competing phases and elements may have used any of our builds. Put on one zero, their energies agreed within 0.13 meV per atom in nine of ten, but about one magnetic run in fifty ended in another state."}, "notes": ["The hull is built from a list of measured and predicted phases of these elements, in the same method. Most of those were relaxed by a learned potential and then loosely by DFT, which in a few left the potential's cell as it was.", "The formation energy leaves out zero-point energy, which matters with so much hydrogen, and in our tests those of compounds rich in N–H bonds lay 0.06 to 0.19 eV per atom below their measured enthalpies.", "The cohesive energy is relative to free atoms, and not to free molecules.", "An organic compound can lie far above the hull and still keep, since its bonds change only over high barriers.", "The groups are judged by their atoms' distances, and leave out bonds to metals.", "A label such as C1 counts that element's sites, in the structure's order.", "The formation energy is relative to graphite, H₂ molecules, O₂ molecules and N₂ molecules.", "Our list of phases has no other structure of this formula, so none was compared.", "In a crystal of molecules, the gap in r²SCAN+rVV10 was typically 35 to 45% narrower than by G₀W₀ in our tests."], "values": {"formation_energy_eV_per_atom": -0.211, "energy_above_hull_meV_per_atom": 192, "cohesive_energy_eV_per_atom": 5.02, "band_gap_eV": 2.41, "gap_is_direct": false, "least_direct_gap_eV": 2.44, "density_g_per_cm3": 1.51, "volume_Å3_per_atom": 8.6, "magnetic_order": "none", "covalent_groups_of_non_metals_per_formula_unit": {"C14H14N2O3": 1}, "dimensions_of_bonding": 0, "is_polar": false, "nearest_neighbours_Å": {"H–N": 1.01, "C–H": 1.08, "C–O": 1.22, "C–C": 1.35, "C–N": 1.37}, "neighbours": {"C1 and C3": "2 H at 1.09 to 1.10 Å (108 to 109° apart), 1 N at 1.45 to 1.46 Å and 1 C at 1.51 to 1.52 Å (N–C–C 110 to 111°)", "C2 and C4": "1 O at 1.22 to 1.25 Å, 1 N at 1.37 to 1.38 Å and 1 C at 1.46 to 1.48 Å", "C5, C9, C11, C12 and C13": "1 H at 1.08 to 1.09 Å and 2 C at 1.35 to 1.46 Å (C–C–C 117 to 122°)", "C6": "2 C at 1.35 and 1.47 Å and 1 N at 1.38 Å", "C7 and C8": "3 C at 1.38 to 1.48 Å", "C10 and C14": "2 H at 1.09 to 1.10 Å (109° apart), 1 O at 1.42 Å and 1 C at 1.51 to 1.52 Å (O–C–C 111 to 112°)", "H1, H2, H3, H5, H6, H7, H8, H9, H10, H11, H12, H13 and H14": "1 C at 1.08 to 1.10 Å", "H4": "1 N at 1.01 Å, facing 1 O at 1.91 Å (N–H···O 126°)", "O1 and O2": "1 C at 1.22 to 1.25 Å", "O3": "2 C at 1.42 Å (110° apart)", "N1": "3 C (1 at 1.37, 1 at 1.45 and 1 at 1.46 Å)", "N2": "1 H at 1.01 Å and 2 C at 1.38 Å (C–N–C 113°)"}, "lowest_mixture_of_other_formulas": [{"formula": "NH3·H2O", "space_group": "Pbca", "share_of_atoms": 0.424, "formation_energy_eV_per_atom": -0.675}, {"formula": "C", "share_of_atoms": 0.409}, {"formula": "H2O", "space_group": "R-3", "share_of_atoms": 0.091, "formation_energy_eV_per_atom": -1.067, "structure_is_from": "the Materials Project"}, {"formula": "CH4", "space_group": "I-43m", "share_of_atoms": 0.076, "formation_energy_eV_per_atom": -0.258, "structure_is_from": "the Materials Project"}], "energy_above_that_mixture_meV_per_atom": 192}, "structure": {"cell": {"a": 6.948, "b": 7.369, "c": 12.016, "alpha": 85.42, "beta": 82.29, "gamma": 68.67}, "sites": [["C", "2i", 0.139, 0.1561, 0.0147], ["C", "2i", 0.199, 0.988, 0.1965], ["C", "2i", 0.2185, 0.3222, 0.1597], ["C", "2i", 0.2248, 0.5369, 0.4472], ["C", "2i", 0.2343, 0.9891, 0.3135], ["C", "2i", 0.2352, 0.8377, 0.3855], ["C", "2i", 0.2519, 0.6347, 0.5434], ["C", "2i", 0.2597, 0.8167, 0.5056], ["C", "2i", 0.2675, 0.5713, 0.6543], ["C", "2i", 0.2743, 0.2347, 0.9303], ["C", "2i", 0.2852, 0.9406, 0.5788], ["C", "2i", 0.2912, 0.6955, 0.7286], ["C", "2i", 0.3008, 0.8767, 0.6907], ["C", "2i", 0.3558, 0.3882, 0.069], ["H", "2i", -0.0238, 0.2525, 0.0149], ["H", "2i", 0.0632, 0.4363, 0.1693], ["H", "2i", 0.1535, 0.0114, 0.9921], ["H", "2i", 0.1912, 0.6551, 0.2774], ["H", "2i", 0.2111, 0.2623, 0.8496], ["H", "2i", 0.249, 0.1138, 0.3479], ["H", "2i", 0.2623, 0.429, 0.6815], ["H", "2i", 0.2834, 0.3011, 0.2393], ["H", "2i", 0.2902, 0.0826, 0.5505], ["H", "2i", 0.3017, 0.6497, 0.8163], ["H", "2i", 0.3196, 0.9705, 0.7503], ["H", "2i", 0.3599, 0.5281, 0.0895], ["H", "2i", 0.4341, 0.1285, 0.9194], ["H", "2i", 0.5151, 0.2795, 0.0618], ["O", "2i", 0.1697, 0.8481, 0.1586], ["O", "2i", 0.2174, 0.3746, 0.4432], ["O", "2i", 0.278, 0.4144, 0.9631], ["N", "2i", 0.2008, 0.1435, 0.1271], ["N", "2i", 0.2114, 0.6694, 0.3579]], "relaxed_in": "r²SCAN+rVV10", "before_relaxation": {"source": "a measured one from the Crystallography Open Database", "space_group": "P-1", "cell": {"a": 7.352, "b": 7.508, "c": 12.151, "alpha": 84.73, "beta": 81.04, "gamma": 70}, "sites": [["C", "2i", 0.1482, 0.1536, 0.0137], ["C", "2i", 0.198, 0.987, 0.1952], ["C", "2i", 0.2175, 0.3173, 0.1593], ["C", "2i", 0.2264, 0.537, 0.447], ["C", "2i", 0.2294, 0.9868, 0.3122], ["C", "2i", 0.2327, 0.8364, 0.3837], ["C", "2i", 0.2527, 0.6344, 0.5416], ["C", "2i", 0.2572, 0.8149, 0.5034], ["C", "2i", 0.2702, 0.5713, 0.6517], ["C", "2i", 0.2751, 0.2383, 0.9318], ["C", "2i", 0.28, 0.9378, 0.5753], ["C", "2i", 0.2916, 0.694, 0.724], ["C", "2i", 0.2969, 0.8741, 0.686], ["C", "2i", 0.3451, 0.3891, 0.0691], ["H", "2i", 0.0124, 0.232, 0.014], ["H", "2i", 0.0884, 0.4118, 0.1712], ["H", "2i", 0.1629, 0.0282, 0.9912], ["H", "2i", 0.1942, 0.6466, 0.2924], ["H", "2i", 0.2292, 0.256, 0.8596], ["H", "2i", 0.2474, 0.0921, 0.3375], ["H", "2i", 0.2677, 0.4511, 0.6764], ["H", "2i", 0.2732, 0.2954, 0.2287], ["H", "2i", 0.2838, 0.0575, 0.5504], ["H", "2i", 0.3025, 0.6559, 0.7984], ["H", "2i", 0.3121, 0.9533, 0.7358], ["H", "2i", 0.3487, 0.5093, 0.0899], ["H", "2i", 0.4077, 0.1497, 0.9238], ["H", "2i", 0.4773, 0.2997, 0.0629], ["O", "2i", 0.1701, 0.8499, 0.1582], ["O", "2i", 0.2186, 0.3773, 0.4441], ["O", "2i", 0.2764, 0.4136, 0.9638], ["N", "2i", 0.2028, 0.1402, 0.1264], ["N", "2i", 0.2129, 0.6676, 0.3574]]}}, "measured": ["Measured at an unlisted temperature: a = 7.352 Å, b = 7.508 Å, c = 12.151 Å, α = 84.73°, β = 81.04° and γ = 70.00° (Mancuso et al., The Journal of organic chemistry, 2014; COD 4029229). The relaxed volume is 8.8% smaller. In the measured cell, the relaxed fractional coordinates put every atom but H within 0.08 Å of its measured place, and every H within 0.27 Å. A measured place of H is often rough, above all where it was found with X-rays, which hardly see H and put it too near the atom that it is bonded to."], "notes_on_the_results": {"notes": ["DFT reaches this structure both by itself and after a learned potential has taken the relaxation's first steps. No distortion of lower symmetry was looked for, except any that an order of spins or orbitals brings, so the crystal may be unstable against one.", "Its volume ends 9% smaller than in the measured structure from which it began. The calculation leaves out thermal and zero-point expansion.", "The strongest bonds, judged by their lengths, form separate C₁₄H₁₄O₃N₂ groups, and the shortest contact between those is H–H at 2.18 Å. Between atoms other than H it is C–O at 3.03 Å.", "No moments survive from a start with parallel spins.", "The band gap is indirect, from the zone-boundary point k = (0, 0, 0.5) to the zone-boundary point k = (0, 0.5, 0.5). The least direct gap lies at a point near k = (0.27, 0.28, −0.24). Here k is in the reciprocal axes of the conventional cell."]}, "run_times": {"relaxation_and_ground_state": ["The learned potential PET-MAD, first guess at the structure, which DFT may not use (66 atoms): 49 s on 4 vCPUs (AMD EPYC).", "r²SCAN+rVV10 single point, 2 runs (66 atoms, 18 k-points, spin-polarised): 9 to 18 s each on 16 vCPUs (AMD EPYC).", "r²SCAN+rVV10 relaxation, 5 runs (66 atoms): from 9 s (18 k-points, 2 steps) to 40 s (18 k-points, 14 steps) on 16 vCPUs (AMD EPYC), summing to 1.8 min.", "r²SCAN+rVV10 single point with band energies, 3 runs (66 atoms, 18 k-points): from 14 s (bands at 59 k-points) to 26 s (bands at 88 k-points) on 16 vCPUs (AMD EPYC), summing to 54 s.", "Together these used 54 vCPU-minutes."]}}